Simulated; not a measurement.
{"series": "Permittivity and gap: Ruddlesden–Popper Ba₄M₃O₁₀, as a (001) film at +2% biaxial strain", "what_changes": "M", "about": "These values are gathered from the members' own records, and the series may have further members that aren't given here. A pair of members is compared in the methods that have both. The methods disagree on it if two put it in opposite orders, each by more than any stated margin, and it's otherwise too close to tell if one is within that margin. Signs are counted likewise. A percentage is null where the mean size is within the margin. Agreement between methods doesn't show that they're right.", "quantities": [{"quantity": "1000 over the static permittivity normal to the film", "methods_and_checks": [{"for": ["Hf", "Zr"], "about": "DFT in VASP at 0 K, in small ordered cells, from structures that the learned potential PET-MAD proposed. Each functional has its own relaxations. A ferroelectric cell's permittivity is that of one frozen domain. So a dopant or strain that makes it more polar can lower it here, and yet raise it at room temperature, by bringing the Curie point nearer. No such permittivity has a check against measurements. Of the checks against measurements that bear on such cells, r²SCAN+rVV10 passed 2 and missed 1, as the members' records say."}, {"for": ["Ti"], "about": "DFT in VASP at 0 K, in small ordered cells, from structures that the learned potential PET-MAD proposed. Each functional has its own relaxations. A ferroelectric cell's permittivity is that of one frozen domain. So a dopant or strain that makes it more polar can lower it here, and yet raise it at room temperature, by bringing the Curie point nearer. No such permittivity has a check against measurements. Of the checks against measurements that bear on such cells, r²SCAN+rVV10 passed 2 and missed 3, as the members' records say."}], "members": [{"member": "Hf", "note": "Its own record lists a doubt.", "r²SCAN+rVV10": 48.0, "PBEsol": 43.0, "LDA": 45.1}, {"member": "Ti", "note": "By formal charges, its ions' shifts give a polarisation in µC/cm² of 23.6 in r²SCAN+rVV10, 23.6 in PBEsol and 20.2 in the LDA. Its own record lists a doubt.", "r²SCAN+rVV10": 34.8, "PBEsol": 33.4, "LDA": 35.0}, {"member": "Zr", "note": "Its own record lists a doubt.", "r²SCAN+rVV10": 41.4, "PBEsol": 38.4, "LDA": 41.1}], "agreement": {"margin": 0.5, "all methods": {"on_each_member's_sign": {"agree": 3, "disagree": 0}, "on_each_pair's_order": {"agree": 3, "disagree": 0}}, "PBEsol against r²SCAN+rVV10": {"on_each_member's_sign": {"agree": 3, "disagree": 0}, "on_each_pair's_order": {"agree": 3, "disagree": 0}, "mean_difference": -3.13, "mean_absolute_difference_as_percent_of_the_mean_size": 7.6, "mean_absolute_difference_in_changes_between_members_as_percent_of_their_mean_size": 27.3}, "LDA against r²SCAN+rVV10": {"on_each_member's_sign": {"agree": 3, "disagree": 0}, "on_each_pair's_order": {"agree": 3, "disagree": 0}, "mean_difference": -1.0, "mean_absolute_difference_as_percent_of_the_mean_size": 2.7, "mean_absolute_difference_in_changes_between_members_as_percent_of_their_mean_size": 23.5}}}, {"quantity": "1000 over the mean static permittivity", "methods_and_checks": [{"for": ["Hf", "Zr"], "about": "DFT in VASP at 0 K, in small ordered cells, from structures that the learned potential PET-MAD proposed. Each functional has its own relaxations. A ferroelectric cell's permittivity is that of one frozen domain. So a dopant or strain that makes it more polar can lower it here, and yet raise it at room temperature, by bringing the Curie point nearer. No such permittivity has a check against measurements. Of the checks against measurements that bear on such cells, r²SCAN+rVV10 passed 2 and missed 1, as the members' records say."}, {"for": ["Ti"], "about": "DFT in VASP at 0 K, in small ordered cells, from structures that the learned potential PET-MAD proposed. Each functional has its own relaxations. A ferroelectric cell's permittivity is that of one frozen domain. So a dopant or strain that makes it more polar can lower it here, and yet raise it at room temperature, by bringing the Curie point nearer. No such permittivity has a check against measurements. Of the checks against measurements that bear on such cells, r²SCAN+rVV10 passed 2 and missed 3, as the members' records say."}], "members": [{"member": "Hf", "note": "Its own record lists a doubt.", "r²SCAN+rVV10": 23.8, "PBEsol": 17.4, "LDA": 18.6}, {"member": "Ti", "note": "By formal charges, its ions' shifts give a polarisation in µC/cm² of 23.6 in r²SCAN+rVV10, 23.6 in PBEsol and 20.2 in the LDA. Its own record lists a doubt.", "r²SCAN+rVV10": 34.5, "PBEsol": 31.4, "LDA": 27.6}, {"member": "Zr", "note": "Its own record lists a doubt.", "r²SCAN+rVV10": 15.2, "PBEsol": 9.8, "LDA": 11.6}], "agreement": {"margin": 0.4, "all methods": {"on_each_member's_sign": {"agree": 3, "disagree": 0}, "on_each_pair's_order": {"agree": 3, "disagree": 0}}, "PBEsol against r²SCAN+rVV10": {"on_each_member's_sign": {"agree": 3, "disagree": 0}, "on_each_pair's_order": {"agree": 3, "disagree": 0}, "mean_difference": -4.97, "mean_absolute_difference_as_percent_of_the_mean_size": 20.3, "mean_absolute_difference_in_changes_between_members_as_percent_of_their_mean_size": 17.1}, "LDA against r²SCAN+rVV10": {"on_each_member's_sign": {"agree": 3, "disagree": 0}, "on_each_pair's_order": {"agree": 3, "disagree": 0}, "mean_difference": -5.23, "mean_absolute_difference_as_percent_of_the_mean_size": 21.4, "mean_absolute_difference_in_changes_between_members_as_percent_of_their_mean_size": 17.1}}}, {"quantity": "the permittivity between fields of ±1 MV/cm normal to the film", "methods_and_checks": [{"for": ["Hf", "Zr"], "about": "DFT in VASP at 0 K, in small ordered cells, from structures that the learned potential PET-MAD proposed. Each functional has its own relaxations. For such cells it has no check against measurements."}, {"for": ["Ti"], "about": "DFT in VASP at 0 K, in small ordered cells, from structures that the learned potential PET-MAD proposed. Each functional has its own relaxations. Of the checks against measurements that bear on such cells, r²SCAN+rVV10 passed none and missed 1, as the members' records say."}], "members": [{"member": "Hf", "note": "Its own record lists a doubt.", "r²SCAN+rVV10": 20.8, "PBEsol": 23.3, "LDA": 22.2}, {"member": "Ti", "note": "Its own record lists a doubt.", "r²SCAN+rVV10": 28.7, "PBEsol": 29.9, "LDA": 28.5}, {"member": "Zr", "note": "Its own record lists a doubt.", "r²SCAN+rVV10": 24.2, "PBEsol": 26.1, "LDA": 24.4}], "agreement": {"margin": 0.9, "all methods": {"on_each_member's_sign": {"agree": 3, "disagree": 0}, "on_each_pair's_order": {"agree": 3, "disagree": 0}}, "PBEsol against r²SCAN+rVV10": {"on_each_member's_sign": {"agree": 3, "disagree": 0}, "on_each_pair's_order": {"agree": 3, "disagree": 0}, "mean_difference": 1.87, "mean_absolute_difference_as_percent_of_the_mean_size": 7.6, "mean_absolute_difference_in_changes_between_members_as_percent_of_their_mean_size": 16.5}, "LDA against r²SCAN+rVV10": {"on_each_member's_sign": {"agree": 3, "disagree": 0}, "on_each_pair's_order": {"agree": 3, "disagree": 0}, "mean_difference": 0.467, "mean_absolute_difference_as_percent_of_the_mean_size": 2.4, "mean_absolute_difference_in_changes_between_members_as_percent_of_their_mean_size": 20.3}}}, {"quantity": "the gap, in eV", "methods_and_checks": ["DFT in VASP at 0 K, in small ordered cells, from structures that the learned potential PET-MAD proposed. Each functional has its own relaxations, but for the hybrids and any G₀W₀, which are on the r²SCAN+rVV10 structures. Of the checks against measurements that bear on such cells, HSE06 passed 1 and missed none, as the members' records say."], "members": [{"member": "Hf", "note": "Its own record lists a doubt.", "r²SCAN+rVV10": 3.97, "PBEsol": 3.4, "LDA": 3.39, "HSE06": 5.0, "dielectric-dependent hybrid": 5.45}, {"member": "Ti", "note": "Its own record lists a doubt.", "r²SCAN+rVV10": 2.87, "PBEsol": 2.45, "LDA": 2.29, "HSE06": 4.02, "dielectric-dependent hybrid": 4.19}, {"member": "Zr", "note": "Its own record lists a doubt.", "r²SCAN+rVV10": 3.56, "PBEsol": 3.04, "LDA": 3.05, "HSE06": 4.56, "dielectric-dependent hybrid": 4.95}], "agreement": {"margin": 0.02, "all methods": {"on_each_member's_sign": {"agree": 3, "disagree": 0}, "on_each_pair's_order": {"agree": 3, "disagree": 0}}, "PBEsol against r²SCAN+rVV10": {"on_each_member's_sign": {"agree": 3, "disagree": 0}, "on_each_pair's_order": {"agree": 3, "disagree": 0}, "mean_difference": -0.503, "mean_absolute_difference_as_percent_of_the_mean_size": 14.5, "mean_absolute_difference_in_changes_between_members_as_percent_of_their_mean_size": 13.6}, "LDA against r²SCAN+rVV10": {"on_each_member's_sign": {"agree": 3, "disagree": 0}, "on_each_pair's_order": {"agree": 3, "disagree": 0}, "mean_difference": -0.557, "mean_absolute_difference_as_percent_of_the_mean_size": 16.1, "mean_absolute_difference_in_changes_between_members_as_percent_of_their_mean_size": 6.4}, "HSE06 against r²SCAN+rVV10": {"on_each_member's_sign": {"agree": 3, "disagree": 0}, "on_each_pair's_order": {"agree": 3, "disagree": 0}, "mean_difference": 1.06, "mean_absolute_difference_as_percent_of_the_mean_size": 30.6, "mean_absolute_difference_in_changes_between_members_as_percent_of_their_mean_size": 13.6}, "dielectric-dependent hybrid against r²SCAN+rVV10": {"on_each_member's_sign": {"agree": 3, "disagree": 0}, "on_each_pair's_order": {"agree": 3, "disagree": 0}, "mean_difference": 1.4, "mean_absolute_difference_as_percent_of_the_mean_size": 40.3, "mean_absolute_difference_in_changes_between_members_as_percent_of_their_mean_size": 14.5}}}]}